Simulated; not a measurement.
{"formula": "NiAuF5", "space_group": "C2/c", "property": "orbital make-up of the electronic states", "method": {"name": "r²SCAN+U (U = 2.4 eV on Ni), with Löwdin's projections of the states", "program": "our DFT code", "known_error": "In our tests on eleven compounds of Cr to Ni, VASP's U, which acts on other orbitals than our DFT code's, gave the d states 1 to 9 points more of the valence edge, in one made the lowest empty state another band's, and moved the d states' centre up by up to 0.4 eV and the anion's p down by up to 0.6 in the five where those were compared, while another choice of orbitals often changes a share by 10 to 60% of itself."}, "notes": ["Our DFT code projects the states on free atoms' orbitals, made orthogonal by Löwdin's method, and our own script averages over energy, so counts and shares are approximate.", "A shell's centre is the mean energy of the middle 80% of its filled states, over all its element's atoms, and its marks are the means around their 10% and 90% points. Its count includes its share of the bonds, so a formally empty shell has one too.", "What a shell has below the lowest energy that is counted, as in the 2s bands of N, O and F, is left out, so its count can be short.", "Energies are from the valence-band top, and states are counted down to −12 eV. A shell may have gaps between its marks, so its centre is a mean and needn't be a level. Weight in a distant band can pull a mark far out, and the centre too.", "The U lowers the filled states of the shell that it acts on and raises the empty ones, so these figures depend on its size.", "The shares of the highest filled and the lowest empty state are means over any states that are degenerate with them. Those within 0.3 eV can differ, since a flatter band nearby can outweigh that state.", "The rest of the states lies in shells that aren't named, such as most elements' outer s, or in no orbital, as between the atoms. Most metals' empty p shells aren't projected on, so their neighbours' counts and shares take in part of that weight.", "These states are calculated without spin–orbit coupling, which would split Au 5d.", "The remaining notes are on the crystal's structure and ground state.", "In our tests on five chlorides and bromides, the gap in r²SCAN with a U was up to 1.5 eV too narrow. We have tested no fluoride, whose gap may be several eV too narrow.", "r²SCAN+U can choose the wrong magnetic order, or give one to a crystal that really has none."], "structure": {"cell": {"a": 6.108, "b": 8.353, "c": 7.173, "beta": 96.43}, "sites": [["Ni", "4a", 0, 0, 0], ["Au", "4e", 0, 0.3702, 0.25], ["F", "4e", 0, 0.8987, 0.25], ["F", "8f", 0.1325, 0.1896, 0.3874], ["F", "8f", 0.1648, 0.4626, 0.9006]], "relaxed_in": "r²SCAN+U (U = 2.4 eV on Ni)", "starting_structure": "a calculated one from the Alexandria database"}, "values": {"filled_shells": {"Ni 3d": {"electrons_per_atom": 8.1, "centre_eV": -2.03, "lower_mark_eV": -4.7, "upper_mark_eV": -0.4}, "Au 5d": {"electrons_per_atom": 8.7, "centre_eV": -3.08, "lower_mark_eV": -6.5, "upper_mark_eV": -0.8}, "F 2p": {"electrons_per_atom": 5.6, "centre_eV": -3.17, "lower_mark_eV": -5.9, "upper_mark_eV": -0.8}}, "shares_within_0.3_eV_of_the_valence_band_top_percent": {"F 2p": 51, "Ni 3d": 43, "Au 5d": 5, "the rest": 1}, "shares_within_0.3_eV_of_the_conduction_band_bottom_percent": {"Au 5d": 49, "F 2p": 44, "Ni 3d": 3, "the rest": 4}, "shares_of_the_highest_filled_state_percent": {"F 2p": 51, "Ni 3d": 45, "Au 5d": 2, "the rest": 2}, "shares_of_the_lowest_empty_state_percent": {"Au 5d": 50, "F 2p": 42, "Ni 3d": 2, "the rest": 5}}, "ground_state": {"method": "r²SCAN+U", "program": "our DFT code", "energy_above_hull_meV_per_atom": 98, "magnetic_order": "antiferromagnetic"}, "run_times": {"this_property": ["Our DFT code, r²SCAN+U single point with density of states (14 atoms, 100 k-points, 968-point k-mesh for the density of states, spin-polarised): 79 s on 16 vCPUs (AMD EPYC)."]}}